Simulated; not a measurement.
{"formula": "NaAgC5O5·2H2O", "space_group": "Pbcm", "property": "Bader charges", "method": {"name": "r²SCAN+rVV10, with Bader's analysis of the density", "program": "our DFT code", "known_error": "In our tests on over 100 crystals, our DFT code's and VASP's mean charges of an element differed by 0.01 e in the median, and by about 0.3 e at most, in perchlorates, where our DFT code's match a calculation with all the electrons."}, "notes": ["Sites are numbered by element in the order of the structure's list, and are given only where an element's atoms differ by 0.05 e or more.", "A Bader charge is not an oxidation state: in a salt it's usually smaller, and in an alloy it also counts how the atoms share the space.", "Our own script averages the atoms' charges, and gives any maximum of the density on a bond between two like atoms of a non-metal or metalloid to those atoms.", "The remaining notes are on the crystal's structure and ground state.", "r²SCAN+rVV10 puts Cu's and Ag's filled d levels too high, so such a compound's gap is typically 0.8 to 1.5 eV too narrow, and can close."], "caution": "The crystal's structure or ground state is in some doubt; see the notes after the results.", "values": {"mean_charges_e": {"Na": 0.89, "Ag": 0.68, "H": 0.63, "C": 0.89, "O": -1.22}, "charges_of_unlike_sites_e": {"C1": 0.93, "C2": 0.92, "C3": 0.84, "O1": -1.2, "O2": -1.28, "O3": -1.2, "O4": -1.2}, "mean_basin_volumes_Å3": {"Na": 8.1, "Ag": 19.4, "H": 1.9, "C": 6.7, "O": 16.9}}, "structure": {"cell": {"a": 8.726, "b": 5.948, "c": 14.457}, "sites": [["Na", "4c", 0.0826, 0.25, 0], ["Ag", "4c", 0.5265, 0.25, 0], ["H", "8e", 0.0263, 0.5526, 0.1521], ["H", "8e", 0.1927, 0.6002, 0.1198], ["C", "4d", 0.2292, 0.0792, 0.25], ["C", "8e", 0.3288, 0.0969, 0.1683], ["C", "8e", 0.4879, 0.1135, 0.1998], ["O", "4d", 0.0887, 0.0512, 0.25], ["O", "8e", 0.0914, 0.5623, 0.097], ["O", "8e", 0.2897, 0.0954, 0.0858], ["O", "8e", 0.4001, 0.6257, 0.1458]], "relaxed_in": "r²SCAN+rVV10", "starting_structure": "a measured one from the Crystallography Open Database"}, "ground_state": {"method": "r²SCAN+rVV10", "program": "our DFT code", "energy_above_hull_meV_per_atom": 208, "magnetic_order": "none"}, "notes_on_the_results": {"notes": ["The remaining notes are on the crystal's structure and ground state.", "Its volume ends 6% smaller than in the measured structure from which it began."]}, "run_times": {"this_property": ["Our DFT code, r²SCAN+rVV10 single point with Bader charges (72 atoms, 60 k-points): 41 s on 16 vCPUs (AMD EPYC)."]}}